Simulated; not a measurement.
{"formula": "Ac2ZnSnO6", "space_group": "P2_1/c", "property": "electric field gradients and quadrupole couplings", "method": {"name": "r²SCAN", "program": "dft", "known_error": "In our tests on 74 crystals, 83 quadrupole couplings of various elements lay typically 10% from the measured ones, and within 25% four times in five, though small ones can be far off."}, "notes": ["The gradients are for atoms at rest. Vzz is the tensor's principal value of largest size. A coupling is the size of eQVzz/h, for the isotope's tabulated quadrupole moment Q (Stone, IAEA, INDC(NDS)-0833, 2021). A site's number counts its element's sites in the structure's order.", "Spin–orbit coupling is left out, which can move the gradients at and beside Sn. In our tests it moved some heavy elements' by next to nothing, and Bi's in Bi₂Se₃ by over half.", "We haven't compared a gradient at Ac with measurement, so the known error doesn't cover it.", "The remaining notes are on the crystal's structure and ground state.", "The gap in r²SCAN is typically 20 to 30% too narrow, by our tests."], "caution": "Some of these results are doubtful; see the notes after them.", "structure": {"cell": {"a": 5.786, "b": 5.79, "c": 10.006, "beta": 125.27}, "sites": [["Zn", "2a", 0, 0, 0], ["Ac", "4e", 0.2429, 0.0291, 0.7495], ["Sn", "2d", 0.5, 0, 0.5], ["O", "4e", 0.1822, 0.2158, 0.4603], ["O", "4e", 0.2446, 0.721, 0.4594], ["O", "4e", 0.3275, 0.0161, 0.2531]], "relaxed_in": "r²SCAN", "starting_structure": "a calculated one from the Alexandria database"}, "values": {"sites": {"Zn": {"Vzz_1e21_V_per_m2": -0.31, "asymmetry": 0.47, "Vzz_axis": "at 38° to its shortest bond (to O)", "isotope": "67Zn", "quadrupole_coupling_size_MHz": 0.905, "highest_NQR_line_MHz": 0.261}, "Ac": {"Vzz_1e21_V_per_m2": -24.0, "asymmetry": 0.31}, "Sn": {"Vzz_1e21_V_per_m2": 0.91, "asymmetry": 0.82}, "O1": {"Vzz_1e21_V_per_m2": 5.87, "asymmetry": 0.23, "isotope": "17O", "quadrupole_coupling_size_MHz": 3.64, "highest_NQR_line_MHz": 1.08}, "O2": {"Vzz_1e21_V_per_m2": 5.88, "asymmetry": 0.23, "isotope": "17O", "quadrupole_coupling_size_MHz": 3.64, "highest_NQR_line_MHz": 1.08}, "O3": {"Vzz_1e21_V_per_m2": 6.06, "asymmetry": 0.14, "isotope": "17O", "quadrupole_coupling_size_MHz": 3.75, "highest_NQR_line_MHz": 1.12}}}, "ground_state": {"method": "r²SCAN", "program": "dft", "energy_above_hull_meV_per_atom": 0, "magnetic_order": "none"}, "notes_on_the_results": {"notes": ["Where the asymmetry is near 1, Vzz's sign and axis say little."]}, "run_times": {"this_property": ["r²SCAN single point with electric field gradients (20 atoms, 150 k-points): 15 s on 16 vCPUs (Intel Xeon)."]}}